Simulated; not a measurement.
{"formula": "Sn4SeS5", "space_group": "C2/m", "property": "Mössbauer parameters", "of": {"nucleus": "119Sn"}, "method": {"name": "r²SCAN+rVV10", "program": "dft", "known_error": "In our tests its isomer shifts missed 27 measured ones by 0.12 mm/s on average, and its splittings were typically a quarter off, and too large for tin(II)."}, "notes": ["The parameters are for atoms at rest. Velocities are for the γ ray of 23.87 keV. The splitting has the sign of eQVzz, for the excited level's tabulated quadrupole moment Q of −132 mb (Stone, IAEA, INDC(NDS)-0833, 2021). A site's number counts its element's sites in the structure's order.", "The isomer shift is against CaSnO₃ or SnO₂, from the density at the nucleus by a straight line that is fitted to the measured shifts of 27 sites. How well it ranks similar crystals hasn't been tested.", "Spin–orbit coupling is left out, which can move the gradients at and beside Sn. In our tests it moved some heavy elements' by next to nothing, and Bi's in Bi₂Se₃ by over half."], "structure": {"cell": {"a": 16.766, "b": 3.754, "c": 8.344, "beta": 101.52}, "sites": [["Sn", "4i", 0.1722, 0, 0.0886], ["Sn", "4i", 0.4932, 0, 0.7251], ["Se", "2a", 0, 0, 0], ["S", "2c", 0, 0, 0.5], ["S", "4i", 0.3272, 0, 0.1384], ["S", "4i", 0.3336, 0, 0.701]], "relaxed_in": "r²SCAN+rVV10", "starting_structure": "a calculated one from the Alexandria database"}, "values": {"sites": {"Sn1": {"isomer_shift_mm_per_s": 1.7, "quadrupole_splitting_mm_per_s": -0.2, "Vzz_1e21_V_per_m2": 2.38, "asymmetry": 0.37, "Vzz_axis": "at 36° to its shortest bond (to S)"}, "Sn2": {"isomer_shift_mm_per_s": 3.17, "quadrupole_splitting_mm_per_s": -0.12, "Vzz_1e21_V_per_m2": 1.5, "asymmetry": 0.14, "Vzz_axis": "at 38° to its shortest bond (to S)"}}, "mean_isomer_shift_mm_per_s": 2.44}, "ground_state": {"method": "r²SCAN+rVV10", "program": "dft", "energy_above_hull_meV_per_atom": 104, "magnetic_order": "none"}, "notes_on_the_results": {"notes": ["At Sn2, a coarser mesh of k-points changes the quadrupole splitting by 0.03 mm/s.", "By Löwdin's projections, Sn1's valence shell holds 1.33 s and 1.94 p electrons, of which the p orbital along the axis of Vzz holds 0.64 electrons, and the two across it 0.65 each on average; Sn2's valence shell holds 1.71 s and 1.80 p electrons, of which the p orbital along the axis of Vzz holds 0.60 electrons, and the two across it 0.60 each on average. These counts move charge from anions to cations, so they compare only between sites with like neighbours, and to about 0.03 electron. In our tests an imbalance of under 0.2 electron followed the gradient poorly. In a few test crystals an s electron was worth about +3.6 mm/s of shift, and a p electron −0.4."]}, "run_times": {"this_property": ["r²SCAN+rVV10 single point with electric field gradients, 2 runs (10 atoms): 20 s (864 k-points) and 43 s (1,536 k-points) on 16 vCPUs (AMD EPYC).", "r²SCAN+rVV10 single point (10 atoms, 400 k-points): 14 s on 16 vCPUs (AMD EPYC).", "Together these used 21 vCPU-minutes."]}}